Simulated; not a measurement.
{"formula": "MnHfF6", "space_group": "R-3", "property": "refractive index and optical absorption", "method": {"name": "r²SCAN+U by independent particles, moved to HSE06's gap, without excitons, local fields, phonons or spin–orbit coupling", "program": "dft", "known_error": "We have no test on magnets, and in our tests on 54 other crystals with direct gaps over 1.2 eV, it missed the refractive index measured below the gap by 3% on average."}, "notes": ["In a magnet one shift for all transitions is crude, and those within an ion's own shell, which colour many such crystals, are missing.", "The onsets share the error of HSE06's gap. We have no test on such salts of divalent manganese, and in our tests on ten ionic halides without moments, to which it gave 4 to 6 eV, HSE06 was 1.1 to 2.6 eV narrower than the measured band gap.", "The remaining notes are on the crystal's structure and ground state.", "In our tests on five chlorides and bromides, the gap in r²SCAN with a U was up to 1.5 eV too narrow. We have tested no fluoride, whose gap may be several eV too narrow.", "r²SCAN+U can choose the wrong magnetic order, or give one to a crystal that really has none."], "structure": {"cell": {"a": 5.602, "c": 14.299}, "sites": [["Mn", "3a", 0, 0, 0], ["Hf", "3b", 0, 0, 0.5], ["F", "18f", 0.0091, 0.4255, 0.2476]], "relaxed_in": "r²SCAN+U (U = 1.7 eV on Mn)", "starting_structure": "a guess, made by putting other elements into a structure that a learned potential had relaxed, and scaling its cell"}, "values": {"refractive_index_at_long_wavelengths": 1.45, "electronic_permittivity": 2.1, "refractive_index_at_589_nm": 1.46, "birefringence_at_long_wavelengths": 0.002, "birefringence_at_589_nm": 0.002, "abbe_number": 74, "onset_of_direct_absorption_at_1_per_μm_eV": 6.62, "onset_above_band_gap_eV": 0.39, "onset_of_direct_absorption_at_10_per_μm_eV": 6.81, "direct_absorption_at_589_nm_per_μm": 0, "efficiency_of_an_ideal_solar_cell_0.5_μm_thick_by_direct_absorption_percent": 0.0}, "ground_state": {"method": "r²SCAN+U", "program": "dft", "energy_above_hull_meV_per_atom": 0, "magnetic_order": "antiferromagnetic"}, "notes_on_the_results": {"notes": ["Every transition is moved up by 1.07 eV, which makes the least direct gap 6.30 eV, as in HSE06. The band gap in HSE06 is 6.23 eV, and without phonons nothing is absorbed between the two.", "The transition across r²SCAN+U's least direct gap is forbidden or nearly so: its Kane energy 2|p|²/m is under 0.01 eV. No transition at that point up to 3.0 eV higher has a mean Kane energy of 1 eV.", "Direct absorption that is under 1 per μm, but can still matter in a thick piece, begins at the least direct gap of 6.30 eV.", "The polarisations' onsets lie close together: their spread, from where one reaches 1 per μm to where all do, is 0.01 eV.", "Up to 13 eV, the mean ε₂, smoothed, has peaks of 0.40 at 6.8 eV, 0.68 at 8.0 eV and 4.7 at 10.2 eV."]}, "run_times": {"this_property": ["HSE06 single point with band energies (16 atoms, 25 k-points, bands at 4 k-points, spin-polarised): 39 s on 16 vCPUs (AMD EPYC).", "r²SCAN+U single point with independent-particle optics, 2 runs (16 atoms, 196 k-points, spin-polarised): 30 s (1 k-point for the optics, 53 empty bands) and 8.2 min (74 empty bands) on 16 vCPUs (AMD EPYC).", "Together these used 2.5 vCPU-hours."]}}